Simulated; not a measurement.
{"formula": "Ag3InTiS4", "space_group": "P-43m", "property": "refractive index and optical absorption", "method": {"name": "r²SCAN+rVV10 by independent particles, moved to HSE06's gap, without excitons, local fields, phonons or spin–orbit coupling", "program": "dft", "known_error": "In our tests on 54 crystals with direct gaps over 1.2 eV, it missed the refractive index measured below the gap by 3% on average, while Abbe numbers were about a quarter too high, and absorption near the edge was often only half the measured."}, "notes": ["The onsets share the error of HSE06's gap. In our tests on nine compounds of Cu with an early transition metal, HSE06 was usually too wide, by 0.3 eV on average, and in two such oxides of Ag it was within 0.25.", "The remaining notes are on the crystal's structure and ground state.", "r²SCAN+rVV10 puts Cu's and Ag's filled d levels too high, so such a compound's gap is typically 0.6 to 1.1 eV too narrow, and can close."], "caution": "Some of these results are doubtful; see the notes after them.", "structure": {"cell": {"a": 6.078}, "sites": [["Ag", "3c", 0, 0.5, 0.5], ["In", "1a", 0, 0, 0], ["Ti", "1b", 0.5, 0.5, 0.5], ["S", "4e", 0.2812, 0.2812, 0.2812]], "relaxed_in": "r²SCAN+rVV10", "starting_structure": "a calculated one from the Open Quantum Materials Database"}, "values": {"refractive_index_at_long_wavelengths": 2.59, "electronic_permittivity": 6.69, "refractive_index_at_589_nm": 2.88, "abbe_number": null, "onset_of_direct_absorption_at_1_per_μm_eV": 2.81, "onset_above_band_gap_eV": 0.39, "onset_of_direct_absorption_at_10_per_μm_eV": 3.0, "direct_absorption_at_589_nm_per_μm": 0, "efficiency_of_an_ideal_solar_cell_0.5_μm_thick_by_direct_absorption_percent": 5.7}, "ground_state": {"method": "r²SCAN+rVV10", "program": "dft", "energy_above_hull_meV_per_atom": 172, "magnetic_order": "none"}, "notes_on_the_results": {"notes": ["Every transition is moved up by 0.66 eV, which makes the least direct gap 2.81 eV, as in HSE06. The band gap in HSE06 is 2.43 eV, and without phonons nothing is absorbed between the two.", "The transition across r²SCAN+rVV10's least direct gap, at X, is weak: its Kane energy 2|p|²/m is 0.22 eV, as a mean over polarisations. The first transition at that point whose mean Kane energy is 1 eV or more lies 0.56 eV higher.", "Up to 10 eV, the mean ε₂, smoothed by 0.1 eV, has peaks of 15 at 3.6 eV, 8.4 at 4.6 eV, 6.6 at 5.3 eV and 7.6 at 7.9 eV.", "The index rises by 0.3297 from 656 to 486 nm, for an Abbe number of 5.7, which doesn't count, since with phonons the crystal would absorb some of that light across its indirect gap.", "Sunlight (AM1.5G) offers 7.1 mA/cm² above the band gap of 2.43 eV, of which a film 500 nm thick on a mirror, with no reflection at its front, absorbs 2.9 by direct transitions. With only the radiative loss of a perfect absorber with that gap, a film's efficiency would be 5.7%. With so indirect a gap a real film also absorbs with a phonon's help, as silicon does, and could be far more efficient.", "Spin–orbit coupling, which is left out, narrows the band gap by 0.06 eV, and may move the onsets by as much."]}, "run_times": {"this_property": ["HSE06 single point with band energies (9 atoms, 54 k-points, bands at 2 k-points): 16 s on 16 vCPUs (AMD EPYC).", "r²SCAN+rVV10 single point with independent-particle optics (9 atoms, 5×5×5 k-mesh, 100 bands, k·p interpolation between the k-points): 28 s on 4 vCPUs (AMD EPYC).", "r²SCAN+rVV10 single point with independent-particle optics (9 atoms, 5×5×5 k-mesh, 1 k-point for the optics, 22 empty bands): 16 s on 4 vCPUs (AMD EPYC).", "Together these used 7.2 vCPU-minutes."]}}